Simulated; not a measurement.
{"formula": "Pb2(CO3)F2", "space_group": "Pbcn", "property": "spin–orbit splittings at the band edges", "method": {"name": "r²SCAN with spin–orbit coupling", "program": "dft", "known_error": "In our tests on 11 semiconductors with no atom heavier than tellurium, r²SCAN's split-off energies were typically 5% under the measured ones (in Carrier and Wei, arXiv:cond-mat/0403409), while its gaps are usually too narrow, and its spin splittings have had only one test against measurement (Sakano et al., arXiv:1205.3005)."}, "notes": ["The bands, and so the gap, were made self-consistent with spin–orbit coupling, with no atom moved.", "The crystal has an inversion, which with time reversal keeps every level twofold, so no band's spins are split.", "Coordinates of k are in the reciprocal axes of the conventional cell.", "The remaining notes are on the crystal's structure and ground state.", "The gap in r²SCAN is typically 20 to 30% too narrow, by our tests.", "With spin–orbit coupling a gap in r²SCAN is usually too narrow, so it needn't be nearer the real one than the gap without."], "values": {"r²SCAN_gap_without_the_coupling_eV": 4.02, "r²SCAN_gap_with_the_coupling_eV": 3.63, "valence_top_at": "Γ", "conduction_bottom_at": "near k = (0, 0, 0.29)", "valence_spin_splitting_meV": 0, "valence_spin_splitting_coefficient_α_eV_Å": 0, "conduction_spin_splitting_meV": 0, "conduction_spin_splitting_coefficient_α_eV_Å": 0}, "structure": {"cell": {"a": 8.074, "b": 8.341, "c": 6.83}, "sites": [["Pb", "8d", 0.1841, 0.1581, 0.0522], ["C", "4c", 0, 0.5188, 0.25], ["O", "4c", 0, 0.6731, 0.25], ["O", "8d", 0.1302, 0.4417, 0.1943], ["F", "8d", 0.1124, 0.1123, 0.3988]], "relaxed_in": "r²SCAN", "starting_structure": "a calculated one from the Materials Project"}, "ground_state": {"method": "r²SCAN", "program": "dft", "energy_above_hull_meV_per_atom": 0, "magnetic_order": "none"}, "notes_on_the_results": {"notes": ["Without the coupling, neither edge is a threefold level that lies clear of the other bands, so no split-off energy is given."]}, "run_times": {"this_property": ["r²SCAN+SOC single point with band energies (32 atoms, 24 k-points, with a search for the band edges over many further k-points): 35 s on 16 vCPUs (AMD EPYC)."]}}